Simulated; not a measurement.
{"formula": "Ca2CuZn2P3", "space_group": "P6_3/mmc", "property": "point defect", "of": {"defect": "Cu vacancy"}, "method": {"name": "r²SCAN supercell at one k-point, searched from several starting structures in PBEsol, corrected for its size, and set against HSE06's band edges", "program": "VASP 6.6.1, with our DFT code for the band edges and the permittivity, and pydefect 0.10.1 for the correction", "known_error": "This sort of defect wasn't checked systematically, but donors' levels deeper than 0.1 eV were 0.4 eV from measured ones on average, and anion vacancies' 0.6 eV; formation energies were 0.5 eV off for Schottky and Frenkel pairs, nearly all in halides, and a like calculation of neutral oxygen vacancies was 0.8 eV off."}, "notes": ["Charges from +1 to −1 were calculated, in a supercell of 112 atoms whose images lie 10.6 Å apart. There, at one mean-value k-point, away from Γ, VASP relaxed six defect structures with PBEsol, and then, with r²SCAN, the best at each charge that the defect held. A relaxation stops, often at its first step in the second functional, once it is predicted to gain under 4 meV more in the first or 8 meV in the second, and that gain is counted. One that runs out of steps may have up to 50 meV left. The size correction (after Kumagai and Oba) uses a static permittivity of 16 to 20 by axis."], "caution": "Some of these results are doubtful; see the notes after them.", "structure": {"cell": {"a": 4.015, "c": 21.465}, "sites": [["Ca", "4e", 0, 0, 0.1586], ["Cu", "2c", "1/3", "2/3", 0.25], ["Zn", "4f", "1/3", "2/3", 0.5424], ["P", "2d", "1/3", "2/3", 0.75], ["P", "4f", "1/3", "2/3", 0.0749]], "relaxed_in": "r²SCAN", "starting_structure": "a measured one from the Crystallography Open Database"}, "values": {"host_band_gap_eV": 0.88, "stable_charges": [0, -1], "transition_levels": [{"charges": "0/-1", "above_valence_band_eV": 0.05, "below_conduction_band_eV": 0.83}], "formation_energy_with_fermi_level_at_valence_band_top_eV": {"+1": 0.42, "0": 0.2, "-1": 0.26}, "formation_energy_with_fermi_level_in_mid_gap_eV": -0.18, "growth_for_these_energies": {"favours_the_defect": "most", "chemical_potentials_from_elements_at_0_K_eV": {"Cu": -0.43}, "in_equilibrium_with": ["solid CaZn₂P₂ from the Materials Project", "solid Ca₅P₈ from the Materials Project", "solid Ca₂ZnP₂ (structure by analogy)"]}, "opposite_growth": {"chemical_potentials_from_elements_at_0_K_eV": {"Cu": 0.0}, "in_equilibrium_with": ["elemental Cu"], "adds_to_formation_energy_eV": 0.43}, "unpaired_electrons": {"0": 1, "-1": 0}}, "ground_state": {"method": "r²SCAN", "program": "our DFT code", "energy_above_hull_meV_per_atom": 0, "magnetic_order": "none"}, "notes_on_the_results": {"notes": ["Aligned by the mean electrostatic potential, HSE06's valence-band top lies 0.30 eV below r²SCAN's, and its conduction-band bottom 0.14 eV above r²SCAN's, whose gap is 0.44 eV with the supercell's settings. Unless it is said below, a deep level stays put while those edges move, so its depth changes by that edge's shift.", "No positive state was found to be stable in the gap (though the crossing (+1/0) lies only 0.21 eV inside the valence band).", "At a charge of −1, its 3 nearest P (at first 2.32 Å away) move about 0.05 Å outwards. At a charge of 0, with one unpaired electron, its 3 nearest P (at first 2.32 Å away) move about 0.05 Å outwards.", "With the Fermi level less than 0.62 eV below the conduction-band bottom its energy is below zero, so it would form until it had pushed the Fermi level back.", "At a charge of +1, where it isn't stable, the last carriers may be the band's own, which only so small a cell holds near the defect. The level (0/−1) lies inside r²SCAN's own valence band, and would leave the gap if it moved with that edge to HSE06's.", "The remaining notes are on the crystal's structure and ground state.", "In r²SCAN, a gap as narrow as this crystal's is often half the real one, or less."]}, "run_times": {"this_property": ["Our DFT code, r²SCAN single point (16 atoms, 72 k-points): 12 s on 4 vCPUs (AMD EPYC).", "Our DFT code, HSE06 single point with band energies (16 atoms, 98 k-points, bands at 1 k-point): 2.2 min on 16 vCPUs (AMD EPYC).", "Our DFT code, r²SCAN single point with band energies (16 atoms, 98 k-points, bands at 4 k-points): 12 s on 4 vCPUs (AMD EPYC).", "Our DFT code, r²SCAN DFPT Γ-point phonons, permittivity and Born charges with their ground state (16 atoms, 162 k-points, further k-points of its own for the field's response): 1.8 min on 16 vCPUs (AMD EPYC).", "pydefect, finite-size charge corrections, 9 runs: 2 to 4 s each on 4 vCPUs, summing to 28 s.", "Its runs, timed or not, include those on the perfect crystal, and any on an element, but not those behind its hull of competing phases."]}}